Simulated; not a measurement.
{"formula": "Ru2Ge3", "space_group": "P-4c2", "property": "second-order optical susceptibility", "method": {"name": "r²SCAN perturbation theory to third order, for the electrons at low frequency with the ions held", "program": "The DFT code, with our own scripts for the figures over directions", "known_error": "The error of these figures isn't known, since our tests against measurement counted no such run."}, "notes": ["The response has local fields but no excitons, and keeps r²SCAN's own gap, which is about 0.5 eV on its k-mesh, though a mesh can miss the band edges.", "The remaining notes are on the crystal's structure and ground state.", "A real form can lie above another if it is made at high pressure or temperature. DFT can also misrank two forms, as r²SCAN puts rutile above anatase, and hcp Co above bcc.", "In an intermetallic compound, boride, carbide or silicide of a transition metal, the gap in r²SCAN can be too wide as well as too narrow."], "caution": "Some of these results are doubtful; see the notes after them.", "values": {"powder_d_pm_per_V": null, "largest_d_with_pump_and_harmonic_polarised_alike_pm_per_V": null}, "structure": {"cell": {"a": 5.736, "c": 9.278}, "sites": [["Ru", "2a", 0, 0, 0.25], ["Ru", "2d", 0.5, 0.5, 0], ["Ru", "4i", 0, 0.5, 0.1233], ["Ge", "4e", 0.3265, 0.3265, 0.25], ["Ge", "8j", 0.1517, 0.2823, 0.9143]], "relaxed_in": "r²SCAN", "starting_structure": "a calculated one from the Materials Project"}, "ground_state": {"method": "r²SCAN", "program": "dft", "energy_above_hull_meV_per_atom": 6, "magnetic_order": "none"}, "notes_on_the_results": {"notes": ["This run failed a check, so its figures are only in these notes, as calculated, and aren't given as values. In r²SCAN the least direct gap is only 0.46 eV, under our limit of 0.7 eV, below which a response of third order depends strongly on the gap, and may not be converged.", "d = χ⁽²⁾/2 in pm/V, with x, y and z along a, b and c: d₃₁ = −19.6, and symmetry gives the rest.", "Kurtz and Perry's root mean square over orientations, as for a powder, is 16.6 pm/V. With the pump and its harmonic polarised alike, d reaches 22.6 pm/V, at θ = 55° from z and φ = 0° from x.", "The electrons' refractive index at low frequency is 4.717 for light polarised across c and 4.981 along it. Miller's ratio, the powder's d over the cube of the mean susceptibility of 22.1, is 0.002 pm/V. The run bounds its own numerical error at 0.14 pm/V in an entry of d.", "A polar vibration, at 17i cm⁻¹, is too near zero to tell whether the crystal would distort.", "The remaining notes are on the crystal's structure and ground state.", "The crystal lies 6 meV per atom above another structure of this formula, one from the Materials Project in space group Pbcn."]}, "run_times": {"this_property": ["r²SCAN DFPT Raman tensors and χ⁽²⁾ with their ground state (20 atoms, 48 k-points, 245-point k-mesh for the density and further k-points of its own for the field's response): 16 min on 16 vCPUs (AMD EPYC)."]}}